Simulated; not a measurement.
{"formula": "Fe3Al", "space_group": "Fm-3m", "property": "phonon spectrum", "method": {"name": "harmonic phonons by finite displacements in r²SCAN", "program": "Our DFT code for the forces and phonopy 4.13 for the interpolation, with our own scripts for the force constants and sums", "known_error": "In our tests of r²SCAN, 11 of 136 crystals with a measured structure had an imaginary mode, and in 7 crystals whose lowest mode was at 20i to 73i cm⁻¹, VASP's lay within 9 cm⁻¹ of it."}, "notes": ["The force constants are from frozen waves at 6 distinct wavevectors, on a superlattice that is at least 11 Å across.", "The electrons are smeared by 0.15 eV, which weakens any anomaly that comes from the Fermi surface.", "The zone's boundary is listed only where a wave doubles the cell.", "The k-points can move a metal's low modes far: in our tests a denser mesh raised one by half in one metal, and made a large imaginary one real in another.", "The dispersion's lines are in the reciprocal axes of the conventional cell, and run from Γ up to the wave that doubles the primitive cell. A point with * is interpolated, which is least sure for the lowest branches, and can make a real mode imaginary. A mode with * that lies below the lowest calculated one may be the interpolation's own error.", "A negative frequency is an imaginary one.", "Wavevectors q are in the reciprocal axes of the conventional cell.", "The remaining notes are on the crystal's structure and ground state.", "A real form can lie above another if it is made at high pressure or temperature. DFT can also misrank two forms, as r²SCAN puts rutile above anatase, and hcp Co above bcc.", "r²SCAN puts the magnetic metals Cr, Fe and Co too low in energy beside many of their compounds, so one that has been made can seem unstable, most of all where that element is among its competing phases.", "r²SCAN can give a metal moments that are too large, or that the real one lacks, and can choose the wrong order."], "caution": "Some of these results are doubtful; see the notes after them.", "values": {"has_imaginary_modes": true, "most_imaginary_frequency_cm-1": -51, "most_imaginary_at": "q = (1/2, 1/2, 0)", "highest_frequency_cm-1": 367, "optical_frequencies_at_gamma_cm-1": [186, 186, 186, 246, 246, 246, 356, 356, 356], "frequencies_at_zone_boundary_cm-1": {"X": [78, 78, 199, 216, 216, 218, 218, 225, 238, 308, 367, 367], "L": [87, 87, 133, 133, 164, 178, 247, 262, 262, 301, 347, 347]}, "dispersion_cm-1": {"(ζ, 0, 0)": {"ζ = 0": [0, 0, 0, 186, 186, 186, 246, 246, 246, 356, 356, 356], "ζ = 1/4*": [36, 54, 54, 168, 168, 193, 247, 256, 256, 344, 353, 353], "ζ = 1/2": [97, 109, 109, 133, 133, 211, 246, 265, 265, 321, 350, 350], "ζ = 3/4*": [94, 94, 164, 168, 168, 230, 236, 252, 252, 309, 360, 360], "ζ = 1": [78, 78, 199, 216, 216, 218, 218, 225, 238, 308, 367, 367]}, "(ζ, ζ, 0)": {"ζ = 0": [0, 0, 0, 186, 186, 186, 246, 246, 246, 356, 356, 356], "ζ = 1/4*": [-54, 76, 106, 156, 157, 192, 239, 260, 265, 333, 352, 356], "ζ = 1/3*": [-61, 101, 136, 138, 149, 196, 233, 253, 271, 329, 353, 356], "ζ = 1/2": [-51, 100, 137, 154, 203, 208, 216, 221, 271, 328, 353, 357], "ζ = 3/4*": [56, 133, 137, 178, 214, 215, 216, 252, 255, 324, 335, 359], "ζ = 1": [78, 78, 199, 216, 216, 218, 218, 225, 238, 308, 367, 367]}, "(ζ, ζ, ζ)": {"ζ = 0": [0, 0, 0, 186, 186, 186, 246, 246, 246, 356, 356, 356], "ζ = 1/8*": [-12, -12, 73, 171, 182, 182, 248, 248, 258, 345, 355, 355], "ζ = 1/4*": [28, 28, 137, 144, 170, 170, 253, 253, 259, 332, 353, 353], "ζ = 3/8*": [65, 65, 133, 150, 150, 201, 227, 259, 259, 322, 349, 349], "ζ = 1/2": [87, 87, 133, 133, 164, 178, 247, 262, 262, 301, 347, 347]}}, "density_of_states": {"bin_width_cm-1": 20, "percent_of_modes": [0, 1, 2, 3, 6, 4, 6, 6, 6, 7, 6, 9, 12, 5, 0, 3, 6, 16, 1], "percent_imaginary": 1.9}, "mean_frequency_cm-1": null, "zero_point_energy_meV_per_atom": null, "vibrational_entropy_J_per_K_mol_atoms": null, "isochoric_heat_capacity_J_per_K_mol_atoms": null}, "structure": {"cell": {"a": 5.785}, "sites": [["Fe", "4a", 0, 0, 0], ["Fe", "8c", 0.25, 0.25, 0.25], ["Al", "4b", 0.5, 0.5, 0.5]], "relaxed_in": "r²SCAN", "starting_structure": "a calculated one from the Materials Project"}, "ground_state": {"method": "r²SCAN", "program": "our DFT code", "energy_above_hull_meV_per_atom": 46, "magnetic_order": "ferromagnetic"}, "notes_on_the_results": {"notes": ["The imaginary modes weren't calculated again with more k-points, although too few can make one where the bands are steep.", "There are imaginary modes at 1 of the 6 wavevectors that were calculated. The lowest calculated mode is 51i cm⁻¹ at q = (1/2, 1/2, 0). It has 82% of its kinetic energy on Fe and 18% on Al, and moves the atoms mostly across the wavevector. Al moves furthest. So in r²SCAN the crystal would distort at 0 K, but that functional can invent such a mode in a magnetic metal. In our test it gave a stable ferromagnet (hcp Co) a mode of about 250i cm⁻¹ in two codes, where PBEsol has a real one at 266 cm⁻¹.", "The sums over the modes don't count as values, since they need every mode to be real. With every imaginary mode, which is 1.9% of all, taken as a real one of the same size, the sums over the zone give a mean frequency of 217 cm⁻¹, a zero-point energy of 40.3 meV per atom, and at 298 K an entropy of 28.3 and a heat capacity of 22.5 J/(K·mol of atoms). The lowest gap in the spectrum runs from 273 to 301 cm⁻¹.", "The forces are those of its calculated ferromagnetic order at 0 K.", "The remaining notes are on the crystal's structure and ground state.", "The crystal lies 46 meV per atom above another structure of this formula, one from our own calculations in space group R-3m."]}, "run_times": {"this_property": ["Our DFT code, r²SCAN single point (4 atoms, 3,456 k-points, spin-polarised): 11 s on 4 vCPUs (AMD EPYC).", "Our DFT code, r²SCAN single point, 11 runs (spin-polarised): from 30 s (4 atoms, 3,456 k-points) to 2.8 min (16 atoms, 864 k-points) on 16 vCPUs (AMD EPYC), summing to 20 min.", "phonopy, phonon spectrum and thermal properties from given force constants (4 atoms): 1 s on 4 vCPUs (Intel Xeon).", "phonopy, phonon density of states from given force constants (4 atoms): 2 s on 4 vCPUs (AMD EPYC).", "phonopy, phonon dispersion from given force constants (4 atoms): 1 s on 4 vCPUs (AMD EPYC).", "Together these used 5.2 vCPU-hours."]}}